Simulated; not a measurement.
{"layers_of": "NH", "formula": "HN", "series": "Only the coverage changes.", "face": "PtSi(011)", "about": "Part of a network of reactions for the thermal atomic layer deposition of PtSi on itself. The slab was cut from the crystal at rev-vdW-DF2's lattice (a = 5.657, b = 3.626, c = 5.967 Å), and is 8.2 Å thick, with its lowest 50% of atoms held and Si outermost. In rev-vdW-DF2 it had the lowest surface energy of 37 endings of 9 low-index faces that aren't polar, each in its smallest cell, at chemical potentials midway between those of the film's equilibria with its two neighbouring solids. In rev-vdW-DF2's tests of this slab with Cl, CO and an adatom, a finer k-mesh than the energies' moved an energy of adsorption by up to 0.02 eV (1.4%), and more held layers by 0.11 eV (9.7%), where the percentages are of those energies' mean size.", "method": "Plane-wave PAW DFT in our DFT code. rev-vdW-DF2 made the structures and vibrations, from starts that learned potentials proposed, and r²SCAN+rVV10, optB88-vdW and RPBE are single points on those structures. optB88-vdW is close kin to rev-vdW-DF2, so their agreement shows little. RPBE has no dispersion, so it binds large fragments too weakly, to the slab and to each other. A star marks what is adsorbed. Energies are electronic, with no zero-point energy unless they say so. PET-MAD ran with D3 dispersion. The slab is Pt48Si48, with its lowest 48 atoms held, in a cell of 1.58 nm² by 25 Å, with a dipole correction. Its k-mesh is 2×2 shifted for structures and 2×2 shifted for energies, which are extrapolated from a Gaussian smearing of 0.2 eV. Each energy had a search for lower electronic states. rev-vdW-DF2's also tested for a magnet, and the other methods have spin only where it found one. Each layer is the lowest that was found with every copy whole and touching the slab, and with no atom of the slab over about 1.8 Å from its site. It has to repeat with the cell, so an order that doesn't fit is missed. Copies may not come within bonding distance, of about 1.25 single bonds, except by metal, Si or B atoms, or as bare P. Nothing here tests a layer against breaking up, or against a compound of the film.", "known_errors": ["Against 9 binding energies of H, O and small molecules on Ru, Rh and Ir, derived from measurements, the mean absolute error was 0.33 eV (29% of the mean size) in rev-vdW-DF2, 0.49 (43%) in r²SCAN+rVV10, 0.33 (29%) in optB88-vdW and 0.29 (25%) in RPBE. In rev-vdW-DF2, all of them were too strong. RPBE's error is mostly that of NH₃ and two alkanes, which it binds too weakly or not at all. In rev-vdW-DF2, 7 differences between them of over 0.2 eV (0.61 on average) were 25% off, and 100% had the right sign. So rev-vdW-DF2 missed our pass mark (0.2 eV and 25%, with differences under 50% off and 85% right in sign). Trends between faces are barely tested. No measured case had a halogen, a precursor or a large ligand, or was on Mo or a compound.", "Against the 7 densest layers seen in vacuum on Ru and Rh, the mean absolute error was 0.10 of a layer (17% of the mean size) in rev-vdW-DF2, 0.14 (23%) in r²SCAN+rVV10, 0.10 (17%) in optB88-vdW and 0.08 (14%) in RPBE. Ours end where one more molecule binds by under 30 kT, partly at assumed temperatures, and Cl's and Br's were 56% and 31% too dense in rev-vdW-DF2, though slow sticking may limit the measured ones. Against 2 measured falls of binding with coverage on Ru, the mean absolute error was 0.18 eV (41% of the mean size) in rev-vdW-DF2, 0.15 (34%) in r²SCAN+rVV10, 0.18 (40%) in optB88-vdW and 0.07 (16%) in RPBE. So rev-vdW-DF2 met our pass mark (20% in the layers, and 0.2 eV and 50% in the falls). No measured case was of a large ligand, or on Mo or a compound.", "For 42 random fragments and faces, a search twice as long from another seed differed by 0.010 eV a copy on average over 216 counts (4% of their mean change with coverage), and 0.24 at worst, where no atom of the slab had moved by over 0.8 Å. Where one had, it was 0.037 eV a copy on average over 69 counts (11% of their mean change with coverage), and 0.23 at worst.", "In 54 random cases with no spin in the narrower cells, VASP's r²SCAN+rVV10 gave the changes in a copy's mean energy with coverage within 0.011 eV of this program's on average (2.4% of their mean size), and 0.05 eV at worst."], "search": "At each count the learned potential PET-MAD began 80 to 128 relaxations, of ordered and random arrangements and of changes to the lowest. Another learned potential also ranked the lowest, with short anneals. DFT relaxed up to 4 of each count, and a lower one may exist.", "reaction": "NH3(g) → NH* + H2(g)", "how_to_read": "A further copy's energy is the mean for those added since the row before. Structures have z from the clean slab's highest atom. Distances between copies leave out H. Only the last listed copy vibrates, with everything else still, and it needn't be a typical one.", "clean_face_in_rev-vdW-DF2": {"sides_Å": [[13.3, 0.0], [-5.96, 11.88]], "repeats_of_its_smallest_cell": 4, "work_function_eV": 5.07, "highest_atoms_Å": "Si 3.23 7.17 -1.88; Si -1.58 10.14 -1.88; Si 8.04 4.20 -1.88; Si -0.44 1.22 -1.88; Si 4.39 10.55 -1.88; Si 5.53 1.64 -1.88; Si 9.20 7.59 -1.88; Si 0.72 4.61 -1.88; Pt 5.21 8.37 -1.12; Pt 0.40 11.34 -1.12; Pt 10.02 5.40 -1.12; Pt 1.54 2.43 -1.12; Pt 10.53 0.98 -1.12; Pt 5.72 3.95 -1.12; Pt -3.91 9.89 -1.12; Pt 0.90 6.92 -1.12; Pt 7.83 1.90 -0.97; Pt 3.02 4.87 -0.96; Pt 6.69 10.82 -0.96; Pt -1.80 7.84 -0.97; Pt 2.43 9.34 -0.97; Pt 3.58 0.42 -0.97; Pt 7.24 6.37 -0.97; Pt -1.24 3.40 -0.97; Si 0.15 9.08 0.00; Si 1.30 0.17 0.00; Si 4.96 6.11 0.00; Si 9.77 3.14 0.00; Si 2.66 11.63 0.00; Si 3.81 2.72 0.00; Si 7.48 8.66 0.00; Si -1.00 5.69 -0.01"}, "layers": [{"copies": 1, "per_nm²": 0.6, "each_further_copy_eV": {"rev-vdW-DF2": 0.24, "r²SCAN+rVV10": 0.17, "optB88-vdW": 0.13, "RPBE": 0.57, "range": "0.44 eV, 159% of their mean size (0.11 eV without RPBE)", "signs": "agree"}, "in_rev-vdW-DF2": {"copies_by_their_bonds": {"N to 2 Si": 1}, "bonds_to_the_slab_Å": {"N–Si": "1.74 to 1.80"}, "mean_bader_charge_e": -1.42, "work_function_eV": 4.78, "largest_move_of_a_slab_atom_Å": 1.4, "the_last_copy's_wavenumbers_cm-1": "178 344 496 653 956 3463", "structure_Å": "N -5.30 9.32 1.41; H -5.54 9.06 2.36"}}, {"copies": 4, "per_nm²": 2.5, "mean_of_all_copies_eV": {"rev-vdW-DF2": 0.39, "r²SCAN+rVV10": 0.34, "optB88-vdW": 0.32, "RPBE": 0.72}, "in_rev-vdW-DF2": {"copies_by_their_bonds": {"N to 1 Pt and 1 Si": 2, "N to 1 Si": 1, "N to 2 Si": 1}, "bonds_to_the_slab_Å": {"N–Pt": "2.33 to 2.44", "N–Si": "1.66 to 1.79"}, "to_the_nearest_other_copy_Å": "3.17 to 4.91", "mean_bader_charge_e": -1.2, "work_function_eV": 4.8, "largest_move_of_a_slab_atom_Å": 1.04, "the_last_copy_is_bonded": "N to 2 Si", "the_last_copy's_wavenumbers_cm-1": "183 369 518 645 993 3444", "structure_Å": "N 2.80 10.56 1.24; H 3.73 10.40 1.65; N 0.24 -0.20 1.16; H -0.31 0.57 1.55; N -0.80 4.92 0.99; H -1.11 4.63 1.92; N -0.27 8.02 1.33; H -0.36 8.31 2.30"}}, {"copies": 8, "per_nm²": 5.1, "mean_of_all_copies_eV": {"rev-vdW-DF2": 0.29, "r²SCAN+rVV10": 0.26, "optB88-vdW": 0.2, "RPBE": 0.66}, "in_rev-vdW-DF2": {"copies_by_their_bonds": {"N to 1 Pt and 1 Si": 5, "N to 2 Si": 3}, "bonds_to_the_slab_Å": {"N–Pt": "2.17 to 2.32", "N–Si": "1.67 to 1.81"}, "to_the_nearest_other_copy_Å": "2.95 to 3.16", "mean_bader_charge_e": -1.25, "work_function_eV": 4.22, "largest_move_of_a_slab_atom_Å": 1.24, "the_last_copy_is_bonded": "N to 2 Si", "the_last_copy's_wavenumbers_cm-1": "199 366 562 662 1004 3434", "structure_Å": "N -0.28 7.88 1.30; H -0.47 8.13 2.27; N 4.21 6.05 1.04; H 4.00 5.75 1.99; N 6.45 8.07 1.65; H 6.77 7.80 2.58; N 4.16 1.58 1.07; H 3.35 1.44 1.70; N -0.76 4.78 0.89; H -1.55 4.64 1.54; N 9.58 4.50 0.87; H 8.59 4.65 1.13; N 1.16 1.37 0.74; H 0.25 1.64 1.13; N 8.17 10.46 1.66; H 8.45 10.46 2.64"}}, {"copies": 12, "per_nm²": 7.6, "mean_of_all_copies_eV": {"rev-vdW-DF2": 0.21, "r²SCAN+rVV10": 0.17, "optB88-vdW": 0.11, "RPBE": 0.6}, "in_rev-vdW-DF2": {"copies_by_their_bonds": {"N to 2 Si": 5, "N to 1 Pt and 1 Si": 4, "N to 1 Si": 2, "N to 2 Pt and 1 Si": 1}, "bonds_to_the_slab_Å": {"N–Pt": "2.15 to 2.28", "N–Si": "1.64 to 1.78"}, "to_the_nearest_other_copy_Å": "2.75 to 3.50", "mean_bader_charge_e": -1.26, "work_function_eV": 4.47, "largest_move_of_a_slab_atom_Å": 1.59, "the_last_copy_is_bonded": "N to 2 Si", "the_last_copy's_wavenumbers_cm-1": "261 537 613 662 1021 3383", "structure_Å": "N 6.13 9.48 0.77; H 5.16 9.65 1.09; N 2.49 -0.40 1.16; H 2.64 0.43 1.74; N -0.24 10.22 0.72; H -1.12 10.65 1.04; N 5.98 6.69 1.70; H 6.11 6.24 2.60; N 3.91 2.79 1.68; H 4.48 2.16 2.24; N -1.17 7.49 1.77; H -2.00 7.93 2.17; N 1.23 7.86 0.21; H 1.79 7.25 0.84; N 3.42 5.73 0.87; H 3.42 4.98 1.59; N 9.48 1.73 1.31; H 9.45 1.93 2.31; N 8.96 -1.34 0.89; H 8.24 -1.56 1.60; N 8.59 8.13 1.33; H 8.91 9.06 1.62; N -0.09 5.05 1.08; H 0.57 5.40 1.78"}}, {"copies": 16, "per_nm²": 10.1, "mean_of_all_copies_eV": {"rev-vdW-DF2": 0.24, "r²SCAN+rVV10": 0.21, "optB88-vdW": 0.13, "RPBE": 0.67}, "in_rev-vdW-DF2": {"copies_by_their_bonds": {"N to 2 Si": 7, "N to 2 Pt and 1 Si": 4, "N to 1 Pt and 1 Si": 3, "N to 1 Pt and 2 Si": 1, "N to 1 Si": 1}, "bonds_to_the_slab_Å": {"N–Pt": "2.12 to 2.32", "N–Si": "1.65 to 1.90"}, "to_the_nearest_other_copy_Å": "2.71 to 3.27", "mean_bader_charge_e": -1.28, "work_function_eV": 4.04, "largest_move_of_a_slab_atom_Å": 1.55, "the_last_copy_is_bonded": "N to 2 Pt and 1 Si", "the_last_copy's_wavenumbers_cm-1": "408 483 643 750 975 3298", "structure_Å": "N 11.05 2.06 0.63; H 11.82 1.64 1.17; N 1.92 9.90 1.59; H 2.67 9.35 2.03; N 8.72 3.69 1.18; H 9.36 4.42 1.51; N 7.07 10.30 1.65; H 6.30 10.78 2.13; N -0.60 9.79 0.13; H -0.99 10.40 0.86; N 5.39 7.86 1.87; H 5.57 7.63 2.86; N 0.65 1.21 0.82; H 1.38 1.45 1.51; N 5.88 5.26 0.63; H 6.48 5.00 1.42; N -1.04 4.73 0.79; H -0.63 4.23 1.59; N 3.72 1.89 1.72; H 4.16 2.45 2.46; N 0.23 7.43 1.52; H 0.07 7.47 2.53; N 8.17 7.91 0.98; H 8.80 8.33 1.67; N -3.75 10.80 0.20; H -3.28 10.26 0.94; N 3.26 5.87 0.94; H 2.44 6.47 1.09; N 8.95 0.82 2.19; H 8.40 1.02 3.03; N 6.92 0.31 0.40; H 6.13 0.63 0.98"}}, {"copies": 17, "per_nm²": 10.8, "mean_of_all_copies_eV": {"rev-vdW-DF2": 0.48, "r²SCAN+rVV10": 0.49, "optB88-vdW": 0.38, "RPBE": 0.92}, "in_rev-vdW-DF2": {"copies_by_their_bonds": {"N to 2 Pt and 1 Si": 7, "N to 1 Si": 5, "N to 1 Pt and 1 Si": 3, "N to 2 Si": 2}, "bonds_to_the_slab_Å": {"N–Pt": "2.12 to 2.30", "N–Si": "1.64 to 1.78"}, "to_the_nearest_other_copy_Å": "2.77 to 3.09", "mean_bader_charge_e": -1.15, "work_function_eV": 4.75, "largest_move_of_a_slab_atom_Å": 1.13, "the_last_copy_is_bonded": "N to 1 Pt and 1 Si", "the_last_copy's_wavenumbers_cm-1": "265 385 502 717 957 3424", "structure_Å": "N -2.25 6.27 0.42; H -2.97 6.59 1.10; N -3.63 11.37 0.40; H -3.09 10.94 1.18; N 7.45 0.52 0.51; H 6.80 0.94 1.22; N 6.46 9.30 0.49; H 5.84 9.47 1.28; N 9.87 1.37 1.79; H 9.93 1.34 2.81; N 5.22 1.99 1.77; H 4.75 1.67 2.63; N 1.24 8.47 0.49; H 1.71 8.00 1.29; N 9.15 3.73 0.29; H 8.58 4.17 1.02; N 8.77 7.64 1.70; H 8.31 7.50 2.61; N 3.53 10.39 0.91; H 3.08 9.93 1.72; N -1.57 3.58 1.55; H -0.79 2.91 1.82; N 3.55 6.93 1.76; H 3.67 6.49 2.68; N 2.78 3.31 0.44; H 2.22 3.37 1.31; N 0.26 1.26 1.80; H 0.30 0.76 2.70; N 5.96 5.47 0.52; H 6.31 5.03 1.37; N -1.35 9.76 1.65; H -1.45 9.15 2.46; N 0.44 5.78 0.88; H 1.26 5.29 1.23"}}, {"copies": 18, "per_nm²": 11.4, "mean_of_all_copies_eV": {"rev-vdW-DF2": 0.51, "r²SCAN+rVV10": 0.5, "optB88-vdW": 0.4, "RPBE": 0.95}, "in_rev-vdW-DF2": {"copies_by_their_bonds": {"N to 1 Pt and 1 Si": 6, "N to 2 Pt and 1 Si": 5, "N to 2 Si": 5, "N to 1 Si": 2}, "bonds_to_the_slab_Å": {"N–Pt": "2.02 to 2.46", "N–Si": "1.65 to 1.80"}, "to_the_nearest_other_copy_Å": "2.61 to 2.94", "mean_bader_charge_e": -1.21, "work_function_eV": 4.46, "largest_move_of_a_slab_atom_Å": 1.55, "the_last_copy_is_bonded": "N to 1 Pt and 1 Si", "the_last_copy's_wavenumbers_cm-1": "237 356 607 708 993 3322", "structure_Å": "N 1.62 8.20 0.57; H 2.42 7.78 1.18; N 9.35 0.72 1.72; H 9.64 0.54 2.68; N 3.96 7.51 1.80; H 3.92 6.97 2.67; N 0.09 10.50 0.79; H -0.75 10.97 1.14; N 6.55 1.52 0.75; H 6.80 0.99 1.60; N 6.85 8.00 1.61; H 6.87 8.01 2.63; N 8.10 10.53 2.06; H 7.30 10.68 2.69; N -1.31 8.11 1.59; H -1.11 7.14 1.88; N 11.13 2.94 1.24; H 11.88 2.24 1.38; N 5.72 5.66 0.43; H 6.02 5.01 1.17; N 1.96 4.33 -0.41; H 1.45 4.55 0.49; N -0.08 5.01 1.71; H 0.20 4.44 2.51; N -3.29 11.29 0.45; H -2.84 10.73 1.18; N 4.21 3.41 1.20; H 3.32 3.09 1.59; N 8.54 3.71 1.25; H 8.90 4.44 1.87; N -2.43 5.79 0.27; H -3.07 6.21 0.95; N 0.76 1.58 0.88; H 1.26 2.13 1.58; N 5.35 10.72 1.09; H 5.23 9.78 1.48"}}, {"copies": 19, "per_nm²": 12.0, "mean_of_all_copies_eV": {"rev-vdW-DF2": 0.5, "r²SCAN+rVV10": 0.49, "optB88-vdW": 0.39, "RPBE": 0.94}, "in_rev-vdW-DF2": {"copies_by_their_bonds": {"N to 1 Pt and 1 Si": 7, "N to 2 Si": 5, "N to 2 Pt and 1 Si": 5, "N to 1 Si": 2}, "bonds_to_the_slab_Å": {"N–Pt": "2.05 to 2.33", "N–Si": "1.65 to 1.79"}, "to_the_nearest_other_copy_Å": "2.59 to 3.01", "mean_bader_charge_e": -1.19, "work_function_eV": 4.52, "largest_move_of_a_slab_atom_Å": 1.57, "the_last_copy_is_bonded": "N to 1 Pt and 1 Si", "the_last_copy's_wavenumbers_cm-1": "228 384 654 729 1091 3328", "structure_Å": "N 11.20 3.14 1.16; H 11.92 2.44 1.42; N 9.52 1.06 1.95; H 9.94 1.06 2.89; N 8.14 10.50 2.10; H 7.42 10.68 2.81; N 0.81 1.58 0.92; H 1.42 2.09 1.58; N 2.79 10.44 0.82; H 1.83 10.66 1.14; N 6.56 8.15 1.69; H 6.70 7.99 2.69; N -3.29 11.28 0.46; H -2.82 10.71 1.17; N 0.00 5.15 1.75; H 0.24 4.48 2.49; N 6.53 1.51 0.82; H 6.88 1.35 1.77; N 8.54 3.86 1.19; H 8.89 4.66 1.73; N 2.02 4.37 -0.33; H 1.48 4.61 0.55; N -2.37 5.97 0.25; H -2.98 6.39 0.95; N 1.23 7.96 0.37; H 1.87 7.44 1.01; N 3.72 6.76 1.36; H 3.71 6.30 2.28; N 5.88 5.65 0.46; H 6.16 5.00 1.20; N -0.09 10.35 0.63; H -0.71 10.99 1.14; N -1.27 8.24 2.15; H -1.06 7.30 2.51; N 4.29 3.44 1.35; H 3.40 3.24 1.81; N 5.54 11.01 1.20; H 5.44 10.09 1.64"}}, {"copies": 20, "per_nm²": 12.7, "mean_of_all_copies_eV": {"rev-vdW-DF2": 0.46, "r²SCAN+rVV10": 0.44, "optB88-vdW": 0.35, "RPBE": 0.91}, "in_rev-vdW-DF2": {"copies_by_their_bonds": {"N to 2 Si": 6, "N to 2 Pt and 1 Si": 6, "N to 1 Pt and 1 Si": 5, "N to 1 Si": 2, "N to 1 Pt and 2 Si": 1}, "bonds_to_the_slab_Å": {"N–Pt": "2.01 to 2.46", "N–Si": "1.66 to 1.90"}, "to_the_nearest_other_copy_Å": "2.63 to 2.92", "mean_bader_charge_e": -1.21, "work_function_eV": 4.24, "largest_move_of_a_slab_atom_Å": 1.55, "the_last_copy_is_bonded": "N to 2 Si", "the_last_copy's_wavenumbers_cm-1": "260 443 576 749 1064 3429", "structure_Å": "N 6.32 1.73 0.96; H 6.78 2.29 1.69; N 8.69 3.76 1.25; H 8.73 4.58 1.87; N 7.73 10.77 2.24; H 8.21 10.73 3.14; N 0.87 1.53 0.81; H -0.07 1.87 1.03; N -0.15 10.44 0.63; H -0.74 11.11 1.13; N 5.75 8.62 1.88; H 5.53 8.65 2.88; N 0.35 5.46 1.60; H 0.60 4.99 2.48; N -2.32 6.02 0.33; H -2.99 6.26 1.07; N 1.11 8.03 0.31; H 1.64 7.38 0.93; N 5.89 5.85 0.67; H 6.09 5.21 1.45; N 4.12 3.56 1.40; H 3.13 3.39 1.63; N -3.28 11.31 0.61; H -2.79 10.65 1.23; N 8.56 8.20 1.24; H 9.42 8.43 1.77; N 3.48 6.71 1.30; H 3.41 6.25 2.22; N 2.14 4.42 -0.38; H 1.57 4.71 0.46; N -1.48 8.43 2.08; H -1.35 7.51 2.51; N 2.24 11.72 0.04; H 1.64 11.63 0.88; N 4.84 10.91 -0.21; H 4.64 10.12 0.42; N 10.08 1.14 1.84; H 9.78 0.82 2.76; N 11.38 3.73 1.94; H 12.00 3.25 2.60"}}, {"copies": 21, "per_nm²": 13.3, "mean_of_all_copies_eV": {"rev-vdW-DF2": 0.47, "r²SCAN+rVV10": 0.46, "optB88-vdW": 0.36, "RPBE": 0.93}, "in_rev-vdW-DF2": {"copies_by_their_bonds": {"N to 1 Pt and 1 Si": 6, "N to 2 Si": 6, "N to 2 Pt and 1 Si": 5, "N to 1 Si": 3, "N to 1 Pt and 2 Si": 1}, "bonds_to_the_slab_Å": {"N–Pt": "2.05 to 2.27", "N–Si": "1.65 to 1.85"}, "to_the_nearest_other_copy_Å": "2.71 to 2.92", "mean_bader_charge_e": -1.22, "work_function_eV": 4.92, "largest_move_of_a_slab_atom_Å": 1.5, "the_last_copy_is_bonded": "N to 2 Si", "the_last_copy's_wavenumbers_cm-1": "279 366 615 691 1046 3434", "structure_Å": "N 2.96 9.96 1.19; H 2.24 9.60 1.83; N 7.36 0.43 0.45; H 6.74 0.66 1.22; N 8.47 3.53 1.11; H 8.30 4.26 1.82; N 11.19 3.36 1.84; H 11.92 2.74 2.22; N 4.07 11.78 -0.49; H 4.98 11.67 0.00; N 5.29 3.09 0.69; H 6.12 2.58 1.03; N -0.43 10.21 0.80; H -1.13 10.78 1.30; N 3.28 1.40 2.16; H 3.96 1.00 2.81; N 7.33 10.73 2.04; H 7.72 10.76 2.99; N 6.45 5.81 1.01; H 6.07 4.86 1.14; N 0.56 1.42 0.73; H 1.23 1.74 1.46; N -2.48 5.82 0.33; H -3.17 6.07 1.05; N 0.96 7.85 0.38; H 1.46 7.19 0.99; N 5.52 8.39 1.81; H 4.67 9.00 1.81; N 0.14 5.21 1.65; H 0.41 4.69 2.49; N 3.57 6.27 1.00; H 3.47 5.61 1.78; N 2.58 3.44 0.27; H 1.86 3.76 0.94; N -3.69 10.99 0.20; H -3.20 10.44 0.92; N 8.34 8.24 1.16; H 9.09 8.44 1.84; N -1.61 8.11 2.19; H -1.42 7.20 2.63; N 9.58 0.94 1.99; H 10.29 0.63 2.66"}}], "denser_layers": "With 22 copies PET-MAD's relaxations left no such layer: two copies came within bonding distance (30 starts); one of the slab's atoms left its site (2 starts). DFT didn't try that count. So the last row is where the search ended, and a real layer may saturate before or after it.", "unevenness": "In rev-vdW-DF2 these counts lie above patches of a thinner and a denser layer: 4 (0.72 eV a cell), 8 (0.65 eV a cell), 17 (3.20 eV a cell), 18 (2.87 eV a cell), 19 (1.95 eV a cell), 20 (0.46 eV a cell). Either the copies gather into islands, or the denser layer rebuilds the face, or the cell or the search missed a lower arrangement.", "lower_structures": ["In rev-vdW-DF2, with 18 in the cell, a start in which one of the slab's atoms left its site ended 1.58 eV a cell lower, so that layer is at best metastable.", "In rev-vdW-DF2, with 19 in the cell, a start in which one of the slab's atoms left its site ended 2.20 eV a cell lower, so that layer is at best metastable.", "In rev-vdW-DF2, with 20 in the cell, a start in which one of the slab's atoms left its site ended 0.63 eV a cell lower, so that layer is at best metastable."], "doubts": ["Some of these results are doubtful; see the notes after them."], "notes_on_the_results": {"doubts": ["With 1, 4, 8, 12, 16, 17, 18, 19, 20, 21 in the cell, atoms of the slab move by up to 1.6 Å, which the listed structures don't show. So those energies include a lifting of atoms or a rebuilding of the face, which wasn't searched for itself. They can lie several eV a cell above the lowest, so no further copy's energy is listed between such a row and the next."]}, "run_times": ["a search for a fragment's layers with the learned potential PET-MAD (144 atoms): 7,906 s on 16 vCPUs (AMD EPYC).", "anneals by molecular dynamics, and relaxations with a learned potential, and not DFT, 10 runs (98 to 138 atoms): 109 to 136 s each on one shared H100.", "relaxations with a learned potential, and not DFT, 10 runs (98 to 138 atoms): 1 to 5 s each on one shared H100.", "rev-vdW-DF2 relaxation of a slab in our DFT code, 39 runs (96 to 138 atoms): 43 to 600 s each on 16 vCPUs (AMD EPYC, Intel Xeon).", "rev-vdW-DF2 single point on a slab in our DFT code, with a search for lower electronic states, 12 runs (96 to 138 atoms): 25 to 677 s each on 16 vCPUs (AMD EPYC).", "r²SCAN+rVV10 single point on a slab in our DFT code, with a search for lower electronic states, 11 runs (96 to 138 atoms): 137 to 267 s each on 16 vCPUs (AMD EPYC).", "optB88-vdW single point on a slab in our DFT code, with a search for lower electronic states, 11 runs (96 to 138 atoms): 42 to 80 s each on 16 vCPUs (AMD EPYC).", "RPBE single point on a slab in our DFT code, with a search for lower electronic states, 11 runs (96 to 138 atoms): 25 to 63 s each on 16 vCPUs (AMD EPYC).", "rev-vdW-DF2 force constants of an adsorbate by finite differences in our DFT code, 10 runs (98 to 138 atoms): 227 to 423 s each on 16 vCPUs (AMD EPYC)."]}